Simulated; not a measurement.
{"formula": "LaPdAl11", "space_group": "C2/m", "property": "Bader charges", "method": {"name": "r²SCAN, with Bader's analysis of the density", "program": "our DFT code", "known_error": "In our tests on over 100 crystals, our DFT code's and VASP's mean charges of an element differed by 0.01 e in the median, and by about 0.3 e at most, in perchlorates, where our DFT code's match a calculation with all the electrons."}, "notes": ["Sites are numbered by element in the order of the structure's list, and are given only where an element's atoms differ by 0.05 e or more.", "A Bader charge is not an oxidation state: in a salt it's usually smaller, and in an alloy it also counts how the atoms share the space.", "Our own script averages the atoms' charges, and gives any maximum of the density on a bond between two like atoms of a non-metal or metalloid to those atoms.", "Electrons between the atoms, as in an electride, count as an atom's unless the density has a maximum there."], "values": {"mean_charges_e": {"La": 1.29, "Pd": -2.69, "Al": 0.13}, "charges_of_unlike_sites_e": {"Al1": 0.39, "Al2": -0.09, "Al3": 0.03, "Al4": 0.27}, "mean_basin_volumes_Å3": {"La": 22.5, "Pd": 27.3, "Al": 16.1}}, "structure": {"cell": {"a": 5.198, "b": 12.76, "c": 7.254, "beta": 109.82}, "sites": [["La", "2a", 0, 0, 0], ["Pd", "2d", 0, 0.5, 0.5], ["Al", "2c", 0, 0, 0.5], ["Al", "4e", 0.25, 0.25, 0], ["Al", "8j", 0.1111, 0.3893, 0.2299], ["Al", "8j", 0.174, 0.1777, 0.3568]], "relaxed_in": "r²SCAN", "starting_structure": "a calculated one from the Alexandria database"}, "ground_state": {"method": "r²SCAN", "program": "our DFT code", "energy_above_hull_meV_per_atom": 53, "magnetic_order": "none"}, "run_times": {"this_property": ["Our DFT code, r²SCAN single point with Bader charges (13 atoms, 450 k-points): 22 s on 16 vCPUs (AMD EPYC)."]}}